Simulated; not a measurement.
{"formula": "HfAsSe", "space_group": "Immm", "property": "band gap", "method": {"name": "HSE06, without phonons or spin–orbit coupling, but for the values that name the coupling", "program": "dft", "known_error": "In our tests HSE06 closed several narrow gaps, of up to 0.3 eV, and an optical one of 0.75 eV. A zero can also be false where the real crystal has a lower symmetry."}, "notes": ["The calculation keeps the crystal's symmetry, so it could miss a gap that needs orbitals or charges to order, or atoms to pair."], "values": {"band_gap_eV": 0.0, "band_gap_with_spin_orbit_eV": 0.0}, "structure": {"cell": {"a": 3.657, "b": 5.206, "c": 12.719}, "sites": [["Hf", "4i", 0, 0, 0.3686], ["As", "4g", 0, 0.2376, 0], ["Se", "4j", 0.5, 0, 0.2113]], "relaxed_in": "r²SCAN", "starting_structure": "a calculated one from the Alexandria database"}, "ground_state": {"method": "r²SCAN", "program": "dft", "energy_above_hull_meV_per_atom": 9, "band_gap_eV": 0.0, "band_gap_with_spin_orbit_eV": 0.0, "magnetic_order": "none"}, "notes_on_the_results": {"notes": ["The valence and conduction bands overlap, by at least 0.28 eV.", "When HSE06 is made self-consistent with spin–orbit coupling, any gap is still under 0.05 eV."]}, "run_times": {"this_property": ["HSE06 single point with band energies (6 atoms, 135 k-points, bands at 12 k-points): 30 s on 16 vCPUs (AMD EPYC).", "HSE06+SOC single point with band energies (6 atoms, 135 k-points, bands at 3 k-points): 3.1 min on 16 vCPUs (AMD EPYC).", "Together these used 58 vCPU-minutes."]}}